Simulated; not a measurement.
{"material": "NbGe₂ on Ga₂AsSb(001)", "family": "semiconductors under one contact", "design": {"semiconductor": "Ga2AsSb", "face": "(001)", "contact": "NbGe2"}, "name": "NbGe₂ on Ga₂AsSb(001)", "semiconductor": "Ga2AsSb", "semiconductor_face": "(001)", "contact": "NbGe2", "contact_structure": "CrSi₂ type", "contact_space_group": "P6_222", "spin": "none, so any magnetic order is left out", "terminating_element": null, "segregated_element": null, "method": "Periodic cells of alternating semiconductor and contact, each with two interfaces and its own orientation of the contact, which takes the strain. The learned potential PET-MAD chose each cell's endings and arrangement. Our DFT code then relaxed all but the semiconductor's middle in r²SCAN (PAW, 480 eV). A barrier joins r²SCAN's Fermi level to the bulk's HSE06 band edges through the electrostatic potential in that middle, with spin–orbit coupling in the valence edge. It and the interface energy are means of the cell's two interfaces. The interface energy is against the bulk semiconductor and the strained contact, whose strain energy is the learned potential's, at the chemical potentials given, which are in the middle of any range that is left free, and against the pure element for any added atoms. That with no reservoir has each cell at the potentials that favour it least, of those that the two crystals allow with the difference between the two mixed elements held as given. A relaxation has settled once its forces are under 0.12 eV/Å and the next step promises under 0.03 eV, or once they are under 0.35 eV/Å and two steps have gained under 0.03 eV.", "check_against_measurements": {"summary": "The calculated electron barriers were compared with 84 published values, for cleanly laid metals and a few silicides on 16 semiconductors, and their difference between two semiconductors under one contact was 0.42 eV off (root mean square), or 0.38 eV without two partly finished cases. Diamond, SiC, GaN and ZnO were then set aside, as their barriers had been 0.6 to 1.2 eV off in separate checks of changing the contact, and on the other eleven it was 0.30 eV off, against 0.58 eV for predicting none, with barriers that were 0.16 eV too low on average, and nearly 0.4 eV on ZnS, ZnTe and CdTe. The difference between two contacts on one III–V crystal was worse than predicting none, and so was that between two nitrides or other such compounds on Si or Ge. On Ge, counting a later comparison, six of the seven contacts that were calculated under 0.35 eV measure 0.49 to 0.60. The ordered alloys, InAs, GaSb, AlSb, AlP, BP, BAs, BeTe, CdSe, the polar faces of CdS, compound contacts on any of these but Si and Ge, hole barriers, interface energies and the effect of changing the face are unchecked.", "properties": {"electron barrier": {"bar": "missed, with an error in a change of 0.42 eV, against a bar of 0.40 and 1.50 for predicting no change, once two partly finished cases are counted", "least_change_taken_as_resolved": "0.45 eV"}}, "failed": {"a barrier's change between two contacts on one III–V crystal": "an error in a change of 0.22 eV, against a bar of 0.40 and 0.17 for predicting no change", "a barrier's change between two nitrides or other such compounds on Si or Ge": "an error in a change of 0.36 eV, against a bar of 0.40 and 0.26 for predicting no change"}}, "notes": ["arsenic's chemical potential is against its layers as r²SCAN relaxed them, which lie much further apart than in grey arsenic", "every interface is clean and at 0 K; the search lets the outer 3 to 4 Å of each crystal mix, which for a reactive metal can take up most or all of the contact, as that may be only 11 Å thick", "the search is short and can miss the lowest arrangement, and the barriers have no image lowering or band bending", "the k-mesh is shifted to leave out the zone's centre, so states at a band's very edge aren't sampled; a negative barrier means that the Fermi level lies in the band, and its size is rough", "VASP supplied the band edges' small steps from the k-mesh to the true extrema, and the spin–orbit shift", "the two mixed elements' chemical potentials differ as the energies of formation of GaAs and GaSb do, or as nearly as the contact allows", "Ga₂AsSb is an ordered crystal, which stands for the alloy with equal parts", "a parent compound's calculated gap is 0.2 to 0.4 eV too narrow, so this crystal's is probably narrower than the real alloy's"], "caution": "Some of these results are doubtful; see the notes after them.", "electron_barrier_eV": 0.05, "hole_barrier_eV": 0.37, "hse06_band_gap_eV": 0.41, "interface_energy_J_per_m2": 1.06, "interface_energy_with_no_reservoir_J_per_m2": 1.19, "values_are": "means over the cells", "cells_without_a_result": 0, "barrier_standard_error_eV": 0.08, "barrier_standard_error_is": "from the 0.14 eV by which such a contact's cells usually scatter", "chemical_potentials_against_the_elements_eV": {"Ga": -0.2, "As": -0.63, "Sb": -0.2, "Nb": -0.49, "Ge": -0.25}, "cells": [{"contact_face": "(10-10)", "contact_strains_percent": [4.7, -1.3], "area_angstrom2": 104.6, "formula": "As24Ga53Ge47Nb27Sb30", "electron_barrier_eV": 0.16, "hole_barrier_eV": 0.25, "interface_energy_J_per_m2": 0.87, "k_mesh": [4, 2, 1], "largest_force_eV_per_angstrom": 0.029, "relaxation_settled": true, "thickest_mixed_layer_angstrom": 0.1, "contact_atoms": 74, "contact_atoms_over_3.6_angstrom_from_the_semiconductors": 43, "structure_from_the_learned_potential": {"lattice_angstrom": [[8.351, 0.0, 0.0], [0.0, 12.527, 0.0], [-0.675, -2.106, 38.663]], "species": ["Ge", "Ge", "Ge", "Nb", "Nb", "Nb", "Nb", "Nb", "Nb", "Ge", "Ge", "Ge", "Ge", "Ge", "Ge", "Ge", "Ge", "Ge", "Nb", "Nb", "Nb", "Ga", "Ga", "Ga", "Ga", "Sb", "Sb", "Sb", "Sb", "Sb", "Sb", "Ga", "Ga", "Ga", "Ga", "Ga", "Ga", "As", "As", "As", "As", "As", "As", "Ga", "Ga", "Ga", "Ga", "Ga", "Ga", "Sb", "Sb", "Sb", "Sb", "Sb", "Sb", "Ga", "Ga", "Ga", "Ga", "Ga", "Ga", "As", "As", "As", "As", "As", "As", "Ga", "Ga", "Ga", "Ga", "Ga", "Ga", "Sb", "Sb", "Sb", "Sb", "Sb", "Sb", "Ga", "Ga", "Ga", "Ga", "Ga", "Ga", "As", "As", "As", "As", "As", "As", "Ga", "Ga", "Ga", "Ga", "Ga", "Ga", "Sb", "Sb", "Sb", "Sb", "Sb", "Sb", "Ga", "Ga", "Ga", "Ga", "Ga", "Ga", "As", "As", "As", "As", "As", "As", "Ga", "Ga", "Ga", "Ga", "Ga", "Ga", "Sb", "Sb", "Sb", "Sb", "Sb", "Sb", "Ge", "Ge", "Ga", "Nb", "Nb", "Nb", "Nb", "Nb", "Nb", "Ge", "Ge", "Ge", "Ge", "Ge", "Ge", "Ge", "Ge", "Ge", "Nb", "Nb", "Nb", "Ge", "Ge", "Ge", "Ge", "Ge", "Ge", "Ge", "Ge", "Ge", "Nb", "Nb", "Nb", "Nb", "Nb", "Nb", "Ge", "Ge", "Ge", "Ge", "Ge", "Ge", "Ge", "Ge", "Ge", "Nb", "Nb", "Nb", "Ge", "Ge", "Ge", "Ge", "Ge", "Ge"], "cartesian_positions_angstrom": [[4.161, 2.091, -15.547], [1.376, 10.405, -15.416], [6.959, 6.289, -15.419], [4.376, 6.658, -14.726], [3.958, 10.039, -14.724], [1.607, 2.439, -14.643], [1.187, 5.956, -14.654], [6.715, 1.744, -14.638], [7.148, 10.743, -14.642], [2.83, 12.438, -13.824], [5.512, 4.265, -13.814], [8.352, 8.348, -13.684], [8.222, 3.992, -13.153], [0.12, 0.185, -13.155], [5.384, 12.281, -13.157], [2.954, 4.416, -13.162], [2.6, 8.168, -13.143], [5.755, 8.534, -13.148], [4.169, 2.085, -12.866], [1.491, 10.479, -12.614], [6.853, 6.224, -12.613], [1.736, 1.962, -11.864], [6.611, 2.184, -11.863], [5.916, 10.44, -11.525], [2.435, 6.253, -11.527], [3.546, 10.441, -10.433], [4.804, 6.272, -10.434], [0.101, 6.317, -10.313], [8.253, 10.399, -10.308], [4.173, 2.095, -10.174], [8.352, 2.096, -9.948], [4.177, 8.356, -8.833], [4.327, 4.299, -8.704], [4.026, 12.418, -8.704], [8.352, 8.357, -8.65], [0.089, 4.332, -8.587], [8.262, 12.386, -8.587], [6.148, -0.045, -7.296], [6.335, 4.193, -7.244], [6.232, 8.386, -7.332], [2.018, 12.518, -7.243], [2.204, 4.229, -7.297], [2.121, 8.325, -7.332], [6.253, 10.422, -5.904], [6.258, 2.066, -5.915], [6.256, 6.312, -5.912], [2.095, 10.4, -5.913], [2.094, 2.118, -5.915], [2.099, 6.29, -5.904], [0.0, 10.439, -4.326], [8.351, 2.088, -4.326], [0.0, 6.264, -4.326], [4.176, 10.439, -4.326], [4.176, 2.088, -4.326], [4.176, 6.264, -4.326], [0.0, 0.0, -2.748], [8.351, 4.176, -2.748], [8.351, 8.351, -2.748], [4.176, 12.527, -2.748], [4.176, 4.176, -2.748], [4.176, 8.351, -2.748], [6.264, 0.0, -1.374], [6.264, 4.176, -1.374], [6.264, 8.351, -1.374], [2.088, 12.527, -1.374], [2.088, 4.176, -1.374], [2.088, 8.351, -1.374], [6.264, 10.439, 0.0], [6.264, 2.088, 0.0], [6.264, 6.264, 0.0], [2.088, 10.439, 0.0], [2.088, 2.088, 0.0], [2.088, 6.264, 0.0], [0.0, 10.439, 1.579], [8.351, 2.088, 1.579], [0.0, 6.264, 1.579], [4.176, 10.439, 1.579], [4.176, 2.088, 1.579], [4.176, 6.264, 1.579], [0.0, 0.0, 3.158], [8.351, 4.176, 3.158], [8.351, 8.351, 3.158], [4.176, 12.527, 3.158], [4.176, 4.176, 3.158], [4.176, 8.351, 3.158], [6.264, 0.0, 4.531], [6.264, 4.176, 4.531], [6.264, 8.351, 4.531], [2.088, 12.527, 4.531], [2.088, 4.176, 4.531], [2.088, 8.351, 4.531], [6.262, 10.44, 5.909], [6.263, 2.079, 5.899], [6.259, 6.274, 5.899], [2.086, 10.44, 5.913], [2.078, 2.087, 5.91], [2.094, 6.266, 5.91], [8.344, 6.281, 7.477], [4.178, 2.063, 7.479], [8.346, 10.45, 7.5], [4.179, 10.42, 7.501], [4.187, 6.281, 7.501], [8.336, 2.061, 7.5], [8.301, 4.181, 9.023], [4.22, 4.162, 9.028], [0.028, 8.362, 9.071], [4.151, 12.508, 9.071], [4.193, 8.356, 9.122], [8.335, 12.513, 9.121], [2.082, 4.171, 10.298], [6.263, 4.168, 10.484], [2.08, 8.373, 10.492], [2.096, 12.495, 10.49], [6.208, -0.0, 10.49], [6.321, 8.338, 10.49], [2.024, 2.141, 11.681], [2.14, 6.198, 11.683], [6.268, 10.432, 11.84], [6.234, 2.076, 11.889], [6.282, 6.261, 11.89], [2.094, 10.435, 11.986], [4.036, 2.403, 13.402], [0.126, 5.939, 13.413], [4.105, 6.333, 13.412], [0.061, 1.99, 13.42], [8.215, 10.717, 13.66], [4.321, 10.138, 13.662], [0.792, 8.275, 14.717], [3.408, 0.056, 14.715], [6.277, 4.155, 14.823], [0.43, 3.893, 15.498], [3.771, 4.432, 15.498], [3.322, 8.107, 15.52], [0.874, 0.218, 15.524], [6.005, 12.077, 15.576], [6.546, 8.771, 15.577], [2.099, 10.425, 16.224], [4.908, 2.017, 16.286], [7.651, 6.299, 16.298], [2.307, 2.391, 16.695], [1.898, 5.932, 16.698], [5.126, 6.595, 16.771], [7.431, 1.726, 16.785], [7.892, 10.771, 16.938], [4.662, 10.077, 16.937], [0.719, 8.327, 17.576], [3.476, 0.0, 17.574], [6.276, 4.16, 17.612], [0.524, 3.815, 18.274], [3.299, 7.997, 18.301], [6.069, 12.197, 18.327], [0.901, 0.322, 18.309], [3.679, 4.503, 18.278], [6.482, 8.646, 18.33], [4.865, 2.086, 18.976], [7.681, 6.231, 18.982], [2.098, 10.417, 18.966], [1.877, 5.923, 19.717], [4.657, 10.094, 19.759], [7.435, 1.737, 19.736], [2.313, 2.4, 19.73], [5.115, 6.581, 19.724], [7.894, 10.754, 19.768], [3.487, 12.51, 20.429], [6.278, 4.158, 20.436], [0.715, 8.334, 20.452], [3.725, 4.535, 21.182], [6.51, 8.706, 21.211], [0.924, 0.353, 21.201], [0.483, 3.792, 21.192], [3.266, 7.961, 21.193], [6.052, 12.141, 21.212], [4.889, 2.071, 21.841], [7.67, 6.245, 21.848], [2.092, 10.422, 21.852], [1.859, 5.941, 22.587], [4.652, 10.088, 22.62], [7.431, 1.769, 22.645], [2.332, 2.406, 22.605], [5.132, 6.543, 22.596], [7.904, 10.726, 22.661]]}, "structure_relaxed_in_r2scan": {"lattice_angstrom": [[8.351, 0.0, 0.0], [0.0, 12.527, 0.0], [-0.677, -2.102, 38.688]], "species": ["Ge", "Ge", "Ge", "Nb", "Nb", "Nb", "Nb", "Nb", "Nb", "Ge", "Ge", "Ge", "Ge", "Ge", "Ge", "Ge", "Ge", "Ge", "Nb", "Nb", "Nb", "Ga", "Ga", "Ga", "Ga", "Sb", "Sb", "Sb", "Sb", "Sb", "Sb", "Ga", "Ga", "Ga", "Ga", "Ga", "Ga", "As", "As", "As", "As", "As", "As", "Ga", "Ga", "Ga", "Ga", "Ga", "Ga", "Sb", "Sb", "Sb", "Sb", "Sb", "Sb", "Ga", "Ga", "Ga", "Ga", "Ga", "Ga", "As", "As", "As", "As", "As", "As", "Ga", "Ga", "Ga", "Ga", "Ga", "Ga", "Sb", "Sb", "Sb", "Sb", "Sb", "Sb", "Ga", "Ga", "Ga", "Ga", "Ga", "Ga", "As", "As", "As", "As", "As", "As", "Ga", "Ga", "Ga", "Ga", "Ga", "Ga", "Sb", "Sb", "Sb", "Sb", "Sb", "Sb", "Ga", "Ga", "Ga", "Ga", "Ga", "Ga", "As", "As", "As", "As", "As", "As", "Ga", "Ga", "Ga", "Ga", "Ga", "Ga", "Sb", "Sb", "Sb", "Sb", "Sb", "Sb", "Ge", "Ge", "Ga", "Nb", "Nb", "Nb", "Nb", "Nb", "Nb", "Ge", "Ge", "Ge", "Ge", "Ge", "Ge", "Ge", "Ge", "Ge", "Nb", "Nb", "Nb", "Ge", "Ge", "Ge", "Ge", "Ge", "Ge", "Ge", "Ge", "Ge", "Nb", "Nb", "Nb", "Nb", "Nb", "Nb", "Ge", "Ge", "Ge", "Ge", "Ge", "Ge", "Ge", "Ge", "Ge", "Nb", "Nb", "Nb", "Ge", "Ge", "Ge", "Ge", "Ge", "Ge"], "cartesian_positions_angstrom": [[4.164, 2.096, -15.58], [1.389, 10.435, -15.463], [6.966, 6.268, -15.467], [4.391, 6.664, -14.714], [3.96, 10.033, -14.7], [1.639, 2.407, -14.611], [1.18, 5.953, -14.647], [6.698, 1.78, -14.605], [7.181, 10.742, -14.627], [2.851, 12.432, -13.856], [5.496, 4.271, -13.884], [8.348, 8.343, -13.781], [8.216, 3.968, -13.21], [0.131, 0.218, -13.194], [5.431, 12.288, -13.204], [2.919, 4.41, -13.212], [2.604, 8.197, -13.166], [5.734, 8.496, -13.164], [4.181, 2.087, -12.91], [1.475, 10.496, -12.683], [6.86, 6.203, -12.683], [1.742, 1.917, -11.851], [6.616, 2.263, -11.845], [5.923, 10.426, -11.581], [2.426, 6.266, -11.583], [3.552, 10.455, -10.46], [4.793, 6.247, -10.46], [0.097, 6.308, -10.335], [8.252, 10.393, -10.33], [4.178, 2.088, -10.178], [8.357, 2.09, -9.937], [4.176, 8.351, -8.861], [4.285, 4.306, -8.699], [4.065, 12.396, -8.7], [8.351, 8.349, -8.667], [0.071, 4.332, -8.588], [8.279, 12.375, -8.589], [6.172, -0.056, -7.284], [6.312, 4.197, -7.248], [6.228, 8.377, -7.343], [2.038, 12.505, -7.248], [2.178, 4.233, -7.284], [2.123, 8.324, -7.344], [6.256, 10.407, -5.9], [6.259, 2.067, -5.917], [6.253, 6.309, -5.913], [2.098, 10.393, -5.913], [2.092, 2.109, -5.918], [2.096, 6.295, -5.899], [0.0, 10.439, -4.326], [8.351, 2.088, -4.326], [0.0, 6.264, -4.326], [4.176, 10.439, -4.326], [4.176, 2.088, -4.326], [4.176, 6.264, -4.326], [0.0, 0.0, -2.748], [8.351, 4.176, -2.748], [8.351, 8.351, -2.748], [4.176, 12.527, -2.748], [4.176, 4.176, -2.748], [4.176, 8.351, -2.748], [6.264, 0.0, -1.374], [6.264, 4.176, -1.374], [6.264, 8.351, -1.374], [2.088, 12.527, -1.374], [2.088, 4.176, -1.374], [2.088, 8.351, -1.374], [6.264, 10.439, 0.0], [6.264, 2.088, 0.0], [6.264, 6.264, 0.0], [2.088, 10.439, 0.0], [2.088, 2.088, 0.0], [2.088, 6.264, 0.0], [0.0, 10.439, 1.579], [8.351, 2.088, 1.579], [0.0, 6.264, 1.579], [4.176, 10.439, 1.579], [4.176, 2.088, 1.579], [4.176, 6.264, 1.579], [0.0, 0.0, 3.158], [8.351, 4.176, 3.158], [8.351, 8.351, 3.158], [4.176, 12.527, 3.158], [4.176, 4.176, 3.158], [4.176, 8.351, 3.158], [6.264, 0.0, 4.531], [6.264, 4.176, 4.531], [6.264, 8.351, 4.531], [2.088, 12.527, 4.531], [2.088, 4.176, 4.531], [2.088, 8.351, 4.531], [6.263, 10.439, 5.905], [6.263, 2.078, 5.906], [6.264, 6.273, 5.907], [2.088, 10.439, 5.917], [2.077, 2.088, 5.919], [2.1, 6.262, 5.919], [8.35, 6.272, 7.483], [4.178, 2.075, 7.484], [8.342, 10.451, 7.493], [4.184, 10.424, 7.495], [4.194, 6.275, 7.509], [8.333, 2.073, 7.508], [8.296, 4.184, 9.051], [4.23, 4.163, 9.054], [0.026, 8.362, 9.064], [4.149, 12.512, 9.065], [4.2, 8.36, 9.115], [8.327, 12.513, 9.112], [2.086, 4.173, 10.324], [6.264, 4.173, 10.522], [2.091, 8.384, 10.473], [2.082, 12.492, 10.472], [6.206, 0.011, 10.478], [6.324, 8.334, 10.479], [2.021, 2.126, 11.699], [2.148, 6.221, 11.696], [6.267, 10.436, 11.825], [6.237, 2.064, 11.927], [6.289, 6.278, 11.93], [2.092, 10.438, 11.985], [4.027, 2.403, 13.418], [0.149, 5.938, 13.425], [4.113, 6.347, 13.446], [0.057, 1.99, 13.455], [8.217, 10.732, 13.679], [4.318, 10.127, 13.675], [0.772, 8.282, 14.733], [3.43, 0.051, 14.725], [6.275, 4.17, 14.812], [0.439, 3.891, 15.533], [3.76, 4.443, 15.52], [3.319, 8.109, 15.571], [0.879, 0.229, 15.571], [6.076, 11.993, 15.576], [6.485, 8.866, 15.585], [2.1, 10.429, 16.226], [4.881, 2.036, 16.328], [7.675, 6.3, 16.342], [2.298, 2.407, 16.758], [1.907, 5.927, 16.756], [5.137, 6.602, 16.793], [7.416, 1.729, 16.807], [7.945, 10.754, 16.977], [4.612, 10.106, 16.976], [0.727, 8.32, 17.595], [3.478, 0.015, 17.581], [6.279, 4.166, 17.609], [0.534, 3.844, 18.282], [3.298, 7.996, 18.313], [6.082, 12.186, 18.32], [0.909, 0.333, 18.312], [3.678, 4.497, 18.274], [6.475, 8.667, 18.33], [4.869, 2.079, 19.001], [7.687, 6.256, 19.02], [2.106, 10.429, 18.992], [1.893, 5.922, 19.739], [4.658, 10.096, 19.792], [7.448, 1.755, 19.739], [2.313, 2.4, 19.747], [5.107, 6.581, 19.73], [7.907, 10.756, 19.791], [3.489, 12.514, 20.431], [6.277, 4.169, 20.44], [0.72, 8.337, 20.462], [3.72, 4.527, 21.192], [6.512, 8.71, 21.227], [0.922, 0.344, 21.198], [0.482, 3.798, 21.195], [3.277, 7.977, 21.212], [6.056, 12.157, 21.202], [4.899, 2.074, 21.835], [7.677, 6.248, 21.871], [2.089, 10.432, 21.85], [1.869, 5.963, 22.605], [4.658, 10.105, 22.636], [7.464, 1.782, 22.635], [2.328, 2.398, 22.6], [5.129, 6.535, 22.606], [7.878, 10.719, 22.667]]}}, {"contact_face": "(0001)", "contact_strains_percent": [0.6, -3.2], "area_angstrom2": 104.6, "formula": "As24Ga55Ge80Nb41Sb31", "electron_barrier_eV": -0.04, "hole_barrier_eV": 0.45, "interface_energy_J_per_m2": 1.28, "k_mesh": [4, 2, 1], "largest_force_eV_per_angstrom": 0.104, "relaxation_settled": true, "thickest_mixed_layer_angstrom": 0.0, "contact_atoms": 121, "contact_atoms_over_3.6_angstrom_from_the_semiconductors": 90, "structure_from_the_learned_potential": {"lattice_angstrom": [[-8.351, 0.0, 0.0], [-4.176, -12.527, 0.0], [2.094, -4.765, 46.076]], "species": ["Nb", "Nb", "Nb", "Nb", "Nb", "Ge", "Ge", "Ge", "Ge", "Ge", "Ge", "Ge", "Ge", "Ge", "Ge", "Nb", "Nb", "Nb", "Nb", "Nb", "Ge", "Ge", "Ge", "Ge", "Ge", "Ge", "Ge", "Ge", "Ge", "Ge", "Ga", "Ga", "Ga", "Ga", "Ga", "Ga", "Ga", "Sb", "Sb", "Sb", "Sb", "Sb", "Sb", "Sb", "Ga", "Ga", "Ga", "Ga", "Ga", "Ga", "As", "As", "As", "As", "As", "As", "Ga", "Ga", "Ga", "Ga", "Ga", "Ga", "Sb", "Sb", "Sb", "Sb", "Sb", "Sb", "Ga", "Ga", "Ga", "Ga", "Ga", "Ga", "As", "As", "As", "As", "As", "As", "Ga", "Ga", "Ga", "Ga", "Ga", "Ga", "Sb", "Sb", "Sb", "Sb", "Sb", "Sb", "Ga", "Ga", "Ga", "Ga", "Ga", "Ga", "As", "As", "As", "As", "As", "As", "Ga", "Ga", "Ga", "Ga", "Ga", "Ga", "Sb", "Sb", "Sb", "Sb", "Sb", "Sb", "Ga", "Ga", "Ga", "Ga", "Ga", "Ga", "As", "As", "As", "As", "As", "As", "Ga", "Ga", "Ga", "Ga", "Ga", "Ga", "Sb", "Sb", "Sb", "Sb", "Sb", "Sb", "Nb", "Ge", "Ge", "Ge", "Ge", "Ge", "Nb", "Nb", "Ge", "Ge", "Ge", "Ge", "Ge", "Nb", "Nb", "Nb", "Ge", "Ge", "Ge", "Ge", "Ge", "Ge", "Ge", "Nb", "Ge", "Nb", "Nb", "Nb", "Nb", "Ge", "Ge", "Ge", "Ge", "Ge", "Ge", "Ge", "Ge", "Ge", "Ge", "Ge", "Ge", "Nb", "Nb", "Nb", "Nb", "Nb", "Nb", "Nb", "Nb", "Nb", "Nb", "Ge", "Ge", "Ge", "Ge", "Ge", "Ge", "Ge", "Ge", "Ge", "Ge", "Ge", "Ge", "Ge", "Ge", "Ge", "Ge", "Ge", "Ge", "Ge", "Ge", "Nb", "Nb", "Nb", "Nb", "Nb", "Ge", "Ge", "Ge", "Ge", "Ge", "Ge", "Ge", "Ge", "Ge", "Ge", "Nb", "Nb", "Nb", "Nb", "Nb"], "cartesian_positions_angstrom": [[-10.436, -10.558, -16.603], [-6.262, -8.055, -16.6], [-2.083, -5.552, -16.587], [-6.263, -3.042, -16.577], [-2.085, -0.54, -16.584], [-7.692, -10.588, -16.587], [-4.827, -10.548, -16.583], [-7.69, -5.57, -16.551], [-3.496, -8.077, -16.559], [-9.02, -8.02, -16.557], [-7.681, -0.571, -16.552], [-4.827, -5.527, -16.545], [-3.516, -3.061, -16.538], [-4.841, -0.517, -16.547], [-9.001, -3.026, -16.536], [-6.26, -10.54, -14.42], [-6.261, -5.57, -14.374], [-2.087, -3.033, -14.363], [-6.261, -0.532, -14.34], [-10.437, -8.05, -14.334], [-4.811, -8.049, -14.279], [-7.706, -8.07, -14.271], [-9.016, -10.549, -14.249], [-0.647, -0.556, -14.236], [-3.52, -0.569, -14.236], [-11.852, -10.567, -14.247], [-9.028, -5.478, -14.202], [-3.487, -5.486, -14.188], [-4.876, -3.094, -14.154], [-7.649, -3.105, -14.162], [-10.436, -6.532, -12.045], [-6.254, -11.94, -12.069], [-6.259, -9.339, -12.012], [-10.397, -11.793, -12.002], [-6.258, -1.914, -11.95], [-10.468, -9.207, -11.935], [-2.088, -1.99, -11.903], [-6.263, -6.64, -11.777], [-8.358, -10.428, -10.442], [-4.167, -10.429, -10.435], [-8.328, -2.093, -10.298], [-4.191, -2.089, -10.292], [-3.996, -6.246, -10.173], [-8.531, -6.244, -10.174], [-4.195, 0.005, -8.699], [-8.313, -0.004, -8.699], [-8.343, -4.106, -8.64], [-4.179, -4.107, -8.642], [-8.411, -8.408, -8.656], [-4.133, -8.41, -8.656], [-10.446, -8.378, -7.246], [-2.086, -4.151, -7.272], [-6.269, -8.378, -7.335], [-6.261, -4.187, -7.272], [-10.432, -12.497, -7.293], [-6.256, -12.486, -7.341], [-10.44, -10.453, -5.882], [-10.44, -6.25, -5.899], [-6.264, -10.437, -5.919], [-6.264, -6.288, -5.915], [-6.263, -2.075, -5.911], [-2.088, -2.044, -5.916], [-8.351, -10.439, -4.326], [-8.351, -6.264, -4.326], [-4.176, -10.439, -4.326], [-4.176, -6.264, -4.326], [-4.176, -2.088, -4.326], [-8.351, -2.088, -4.326], [-8.351, -8.351, -2.748], [-8.351, -4.176, -2.748], [-4.176, -8.351, -2.748], [-4.176, -4.176, -2.748], [-8.351, -12.527, -2.748], [0.0, 0.0, -2.748], [-10.439, -8.351, -1.374], [-2.088, -4.176, -1.374], [-6.264, -8.351, -1.374], [-6.264, -4.176, -1.374], [-10.439, -12.527, -1.374], [-6.264, -12.527, -1.374], [-10.439, -10.439, 0.0], [-10.439, -6.264, 0.0], [-6.264, -10.439, 0.0], [-6.264, -6.264, 0.0], [-6.264, -2.088, 0.0], [-2.088, -2.088, 0.0], [-8.351, -10.439, 1.579], [-8.351, -6.264, 1.579], [-4.176, -10.439, 1.579], [-4.176, -6.264, 1.579], [-4.176, -2.088, 1.579], [-8.351, -2.088, 1.579], [-8.351, -8.351, 3.158], [-8.351, -4.176, 3.158], [-4.176, -8.351, 3.158], [-4.176, -4.176, 3.158], [-8.351, -12.527, 3.158], [0.0, 0.0, 3.158], [-10.439, -8.351, 4.531], [-2.088, -4.176, 4.531], [-6.264, -8.351, 4.531], [-6.264, -4.176, 4.531], [-10.439, -12.527, 4.531], [-6.264, -12.527, 4.531], [-10.437, -10.432, 5.896], [-10.441, -6.265, 5.914], [-6.268, -10.432, 5.896], [-6.262, -6.261, 5.921], [-6.261, -2.094, 5.898], [-2.095, -2.09, 5.889], [-8.361, -2.124, 7.463], [-4.178, -10.419, 7.469], [-4.171, -2.084, 7.486], [-8.352, -10.427, 7.488], [-8.357, -6.276, 7.518], [-4.168, -6.266, 7.523], [-8.333, -0.013, 8.976], [-8.364, -12.516, 9.054], [-4.181, -4.154, 9.082], [-8.345, -4.179, 9.091], [-4.187, -8.366, 9.102], [-8.338, -8.365, 9.106], [-6.209, -12.491, 10.369], [-10.484, -12.524, 10.389], [-6.26, -4.156, 10.448], [-10.442, -8.407, 10.494], [-6.262, -8.377, 10.51], [-2.093, -4.179, 10.508], [-6.271, -2.057, 11.776], [-2.035, -1.957, 11.78], [-6.253, -6.235, 11.802], [-2.125, -6.35, 11.848], [-6.233, -10.491, 11.897], [-10.455, -10.524, 11.893], [-4.172, -1.832, 13.35], [-8.36, -6.081, 13.361], [-8.34, -10.978, 13.372], [-4.215, -6.242, 13.48], [-8.299, -1.903, 13.482], [-4.166, -10.425, 13.638], [-2.093, -4.039, 13.643], [-9.708, -7.868, 15.732], [-6.958, -7.872, 15.794], [-6.88, -2.862, 15.8], [-5.63, -5.254, 15.817], [-2.778, -5.36, 15.84], [-4.164, -7.889, 15.849], [-8.347, -0.211, 15.854], [-1.376, -2.76, 15.848], [-2.734, -0.273, 15.852], [-5.608, -0.261, 15.857], [-5.672, -10.308, 15.957], [-11.016, -10.294, 15.959], [-4.16, -2.746, 15.951], [-8.351, -5.32, 15.982], [-8.345, -10.314, 16.021], [-2.742, -7.834, 18.092], [-5.588, -7.786, 18.096], [-6.934, -0.318, 18.124], [-1.397, -0.258, 18.131], [-2.75, -2.816, 18.147], [-5.597, -2.777, 18.15], [-9.77, -5.294, 18.152], [-4.167, -5.304, 18.149], [-6.907, -5.328, 18.16], [-8.343, -2.787, 18.157], [-4.168, -0.285, 18.2], [-4.17, -10.312, 18.206], [-8.342, -7.8, 18.204], [-9.748, -10.288, 18.234], [-6.938, -10.328, 18.234], [-9.056, -9.05, 20.443], [-4.884, -6.564, 20.403], [-9.058, -4.059, 20.404], [-4.89, -1.557, 20.418], [-4.884, -11.578, 20.429], [-3.443, -9.033, 20.416], [-7.615, -6.543, 20.424], [-3.449, -4.045, 20.41], [-7.621, -1.544, 20.42], [-7.625, -11.572, 20.448], [-6.245, -9.047, 20.452], [-10.436, -6.552, 20.432], [-6.254, -4.047, 20.439], [-2.077, -1.546, 20.427], [-10.439, -11.575, 20.45], [-8.344, -10.31, 22.686], [-4.167, -7.802, 22.686], [-8.344, -5.298, 22.68], [-4.167, -2.796, 22.679], [-8.345, -0.292, 22.685], [-5.565, -10.343, 22.702], [-9.749, -7.828, 22.707], [-5.566, -5.335, 22.696], [-1.394, -2.83, 22.693], [-5.569, -0.324, 22.703], [-6.938, -7.772, 22.707], [-2.764, -5.269, 22.697], [-6.941, -2.766, 22.702], [-2.759, -0.27, 22.707], [-11.118, -10.276, 22.701], [-6.937, -10.342, 24.972], [-2.764, -7.84, 24.979], [-6.938, -5.337, 24.97], [-2.761, -2.83, 24.969], [-6.936, -0.32, 24.971], [-5.569, -7.782, 24.973], [-9.746, -5.279, 24.969], [-5.568, -2.774, 24.967], [-1.391, -0.265, 24.974], [-9.746, -10.284, 24.975], [-4.166, -10.31, 24.992], [-8.343, -7.805, 24.991], [-4.166, -5.302, 24.987], [-8.343, -2.797, 24.987], [-4.167, -0.289, 24.987], [-9.058, -9.048, 27.262], [-4.88, -6.557, 27.253], [-9.054, -4.052, 27.246], [-4.881, -1.541, 27.24], [-4.883, -11.556, 27.251], [-3.446, -9.071, 27.266], [-7.618, -6.568, 27.263], [-3.444, -4.063, 27.25], [-7.621, -1.552, 27.248], [-7.623, -11.566, 27.248], [-6.254, -9.06, 27.234], [-10.429, -6.556, 27.235], [-6.249, -4.055, 27.228], [-2.081, -1.542, 27.229], [-10.43, -11.566, 27.234]]}, "structure_relaxed_in_r2scan": {"lattice_angstrom": [[-8.351, 0.0, 0.0], [-4.176, -12.527, 0.0], [2.1, -4.759, 46.073]], "species": ["Nb", "Nb", "Nb", "Nb", "Nb", "Ge", "Ge", "Ge", "Ge", "Ge", "Ge", "Ge", "Ge", "Ge", "Ge", "Nb", "Nb", "Nb", "Nb", "Nb", "Ge", "Ge", "Ge", "Ge", "Ge", "Ge", "Ge", "Ge", "Ge", "Ge", "Ga", "Ga", "Ga", "Ga", "Ga", "Ga", "Ga", "Sb", "Sb", "Sb", "Sb", "Sb", "Sb", "Sb", "Ga", "Ga", "Ga", "Ga", "Ga", "Ga", "As", "As", "As", "As", "As", "As", "Ga", "Ga", "Ga", "Ga", "Ga", "Ga", "Sb", "Sb", "Sb", "Sb", "Sb", "Sb", "Ga", "Ga", "Ga", "Ga", "Ga", "Ga", "As", "As", "As", "As", "As", "As", "Ga", "Ga", "Ga", "Ga", "Ga", "Ga", "Sb", "Sb", "Sb", "Sb", "Sb", "Sb", "Ga", "Ga", "Ga", "Ga", "Ga", "Ga", "As", "As", "As", "As", "As", "As", "Ga", "Ga", "Ga", "Ga", "Ga", "Ga", "Sb", "Sb", "Sb", "Sb", "Sb", "Sb", "Ga", "Ga", "Ga", "Ga", "Ga", "Ga", "As", "As", "As", "As", "As", "As", "Ga", "Ga", "Ga", "Ga", "Ga", "Ga", "Sb", "Sb", "Sb", "Sb", "Sb", "Sb", "Nb", "Ge", "Ge", "Ge", "Ge", "Ge", "Nb", "Nb", "Ge", "Ge", "Ge", "Ge", "Ge", "Nb", "Nb", "Nb", "Ge", "Ge", "Ge", "Ge", "Ge", "Ge", "Ge", "Nb", "Ge", "Nb", "Nb", "Nb", "Nb", "Ge", "Ge", "Ge", "Ge", "Ge", "Ge", "Ge", "Ge", "Ge", "Ge", "Ge", "Ge", "Nb", "Nb", "Nb", "Nb", "Nb", "Nb", "Nb", "Nb", "Nb", "Nb", "Ge", "Ge", "Ge", "Ge", "Ge", "Ge", "Ge", "Ge", "Ge", "Ge", "Ge", "Ge", "Ge", "Ge", "Ge", "Ge", "Ge", "Ge", "Ge", "Ge", "Nb", "Nb", "Nb", "Nb", "Nb", "Ge", "Ge", "Ge", "Ge", "Ge", "Ge", "Ge", "Ge", "Ge", "Ge", "Nb", "Nb", "Nb", "Nb", "Nb"], "cartesian_positions_angstrom": [[-10.439, -10.549, -16.61], [-6.263, -8.046, -16.611], [-2.086, -5.564, -16.605], [-6.27, -3.04, -16.588], [-2.091, -0.547, -16.561], [-7.706, -10.589, -16.58], [-4.826, -10.529, -16.584], [-7.702, -5.568, -16.528], [-3.524, -8.078, -16.553], [-9.001, -8.018, -16.556], [-7.703, -0.564, -16.535], [-4.827, -5.512, -16.54], [-3.533, -3.071, -16.522], [-4.834, -0.508, -16.53], [-9.0, -3.022, -16.503], [-6.263, -10.516, -14.449], [-6.259, -5.566, -14.383], [-2.105, -3.022, -14.354], [-6.273, -0.518, -14.358], [-10.433, -8.038, -14.388], [-4.84, -8.031, -14.225], [-7.679, -8.079, -14.242], [-9.051, -10.541, -14.209], [-0.677, -0.512, -14.188], [-3.513, -0.574, -14.179], [-11.827, -10.551, -14.218], [-9.095, -5.451, -14.151], [-3.452, -5.52, -14.175], [-4.93, -3.05, -14.122], [-7.588, -3.119, -14.086], [-10.439, -6.457, -12.085], [-6.295, -11.893, -12.1], [-6.252, -9.274, -12.059], [-10.478, -11.8, -12.0], [-6.26, -1.963, -11.961], [-10.402, -9.189, -12.006], [-2.054, -1.94, -11.878], [-6.275, -6.568, -11.753], [-8.339, -10.448, -10.439], [-4.19, -10.456, -10.442], [-8.316, -2.102, -10.279], [-4.178, -2.106, -10.308], [-3.973, -6.261, -10.17], [-8.565, -6.261, -10.155], [-4.218, -0.019, -8.711], [-8.316, -0.01, -8.701], [-8.35, -4.121, -8.634], [-4.174, -4.117, -8.645], [-8.402, -8.421, -8.659], [-4.108, -8.42, -8.667], [-10.435, -8.397, -7.232], [-2.089, -4.148, -7.263], [-6.256, -8.388, -7.336], [-6.26, -4.199, -7.275], [-10.44, -12.515, -7.281], [-6.267, -12.496, -7.344], [-10.439, -10.472, -5.878], [-10.44, -6.254, -5.906], [-6.263, -10.449, -5.922], [-6.262, -6.301, -5.922], [-6.263, -2.092, -5.913], [-2.089, -2.041, -5.917], [-8.351, -10.439, -4.326], [-8.351, -6.264, -4.326], [-4.176, -10.439, -4.326], [-4.176, -6.264, -4.326], [-4.176, -2.088, -4.326], [-8.351, -2.088, -4.326], [-8.351, -8.351, -2.748], [-8.351, -4.176, -2.748], [-4.176, -8.351, -2.748], [-4.176, -4.176, -2.748], [-8.351, -12.527, -2.748], [0.0, 0.0, -2.748], [-10.439, -8.351, -1.374], [-2.088, -4.176, -1.374], [-6.264, -8.351, -1.374], [-6.264, -4.176, -1.374], [-10.439, -12.527, -1.374], [-6.264, -12.527, -1.374], [-10.439, -10.439, 0.0], [-10.439, -6.264, 0.0], [-6.264, -10.439, 0.0], [-6.264, -6.264, 0.0], [-6.264, -2.088, 0.0], [-2.088, -2.088, 0.0], [-8.351, -10.439, 1.579], [-8.351, -6.264, 1.579], [-4.176, -10.439, 1.579], [-4.176, -6.264, 1.579], [-4.176, -2.088, 1.579], [-8.351, -2.088, 1.579], [-8.351, -8.351, 3.158], [-8.351, -4.176, 3.158], [-4.176, -8.351, 3.158], [-4.176, -4.176, 3.158], [-8.351, -12.527, 3.158], [0.0, 0.0, 3.158], [-10.439, -8.351, 4.531], [-2.088, -4.176, 4.531], [-6.264, -8.351, 4.531], [-6.264, -4.176, 4.531], [-10.439, -12.527, 4.531], [-6.264, -12.527, 4.531], [-10.436, -10.434, 5.901], [-10.442, -6.266, 5.923], [-6.268, -10.437, 5.896], [-6.262, -6.261, 5.934], [-6.255, -2.098, 5.914], [-2.098, -2.092, 5.902], [-8.362, -2.136, 7.468], [-4.18, -10.422, 7.46], [-4.168, -2.098, 7.512], [-8.347, -10.44, 7.48], [-8.361, -6.275, 7.523], [-4.168, -6.267, 7.532], [-8.333, -0.017, 8.966], [-8.365, -12.517, 9.072], [-4.176, -4.172, 9.123], [-8.367, -4.187, 9.111], [-4.191, -8.378, 9.103], [-8.334, -8.379, 9.096], [-6.199, -12.47, 10.362], [-10.496, -12.542, 10.39], [-6.282, -4.181, 10.462], [-10.436, -8.475, 10.46], [-6.265, -8.369, 10.511], [-2.089, -4.204, 10.561], [-6.294, -2.079, 11.777], [-2.066, -1.944, 11.764], [-6.281, -6.244, 11.85], [-2.124, -6.426, 11.813], [-6.223, -10.473, 11.888], [-10.456, -10.553, 11.898], [-4.197, -1.732, 13.326], [-8.422, -6.215, 13.412], [-8.317, -11.015, 13.357], [-4.176, -6.217, 13.452], [-8.325, -1.879, 13.474], [-4.162, -10.316, 13.614], [-2.112, -3.99, 13.792], [-9.682, -7.886, 15.664], [-6.96, -7.921, 15.744], [-6.828, -2.832, 15.793], [-5.661, -5.306, 15.843], [-2.818, -5.383, 15.868], [-4.156, -7.87, 15.826], [-8.346, -0.219, 15.87], [-1.318, -2.693, 15.877], [-2.737, -0.287, 15.853], [-5.611, -0.24, 15.841], [-5.644, -10.335, 15.93], [-11.036, -10.294, 15.926], [-4.109, -2.778, 15.924], [-8.37, -5.218, 15.99], [-8.341, -10.348, 16.04], [-2.737, -7.843, 18.074], [-5.596, -7.778, 18.071], [-6.92, -0.311, 18.118], [-1.405, -0.225, 18.132], [-2.743, -2.818, 18.148], [-5.57, -2.748, 18.141], [-9.762, -5.262, 18.157], [-4.174, -5.284, 18.17], [-6.916, -5.322, 18.163], [-8.317, -2.792, 18.162], [-4.166, -0.279, 18.192], [-4.169, -10.301, 18.197], [-8.348, -7.78, 18.16], [-9.758, -10.254, 18.214], [-6.93, -10.329, 18.218], [-9.058, -9.041, 20.431], [-4.884, -6.571, 20.4], [-9.06, -4.045, 20.415], [-4.888, -1.544, 20.426], [-4.879, -11.568, 20.43], [-3.442, -9.017, 20.412], [-7.623, -6.539, 20.418], [-3.444, -4.031, 20.419], [-7.619, -1.519, 20.415], [-7.621, -11.552, 20.439], [-6.245, -9.036, 20.433], [-10.433, -6.546, 20.417], [-6.251, -4.035, 20.417], [-2.074, -1.533, 20.42], [-10.431, -11.563, 20.436], [-8.342, -10.302, 22.687], [-4.166, -7.791, 22.693], [-8.34, -5.293, 22.681], [-4.164, -2.784, 22.686], [-8.337, -0.281, 22.689], [-5.572, -10.332, 22.688], [-9.752, -7.823, 22.696], [-5.573, -5.326, 22.679], [-1.396, -2.818, 22.687], [-5.572, -0.311, 22.692], [-6.932, -7.763, 22.695], [-2.754, -5.26, 22.684], [-6.933, -2.76, 22.686], [-2.75, -0.254, 22.693], [-11.111, -10.264, 22.684], [-6.941, -10.335, 24.975], [-2.76, -7.83, 24.982], [-6.938, -5.334, 24.973], [-2.76, -2.824, 24.974], [-6.935, -0.313, 24.972], [-5.569, -7.764, 24.979], [-9.741, -5.26, 24.972], [-5.57, -2.756, 24.972], [-1.387, -0.244, 24.974], [-9.746, -10.268, 24.977], [-4.167, -10.3, 24.97], [-8.339, -7.796, 24.98], [-4.164, -5.298, 24.964], [-8.341, -2.786, 24.977], [-4.162, -0.285, 24.964], [-9.06, -9.031, 27.26], [-4.881, -6.53, 27.253], [-9.051, -4.037, 27.254], [-4.879, -1.519, 27.236], [-4.883, -11.526, 27.252], [-3.447, -9.067, 27.258], [-7.623, -6.569, 27.271], [-3.446, -4.061, 27.246], [-7.622, -1.55, 27.241], [-7.622, -11.573, 27.238], [-6.256, -9.052, 27.232], [-10.43, -6.54, 27.235], [-6.245, -4.049, 27.224], [-2.076, -1.53, 27.218], [-10.425, -11.557, 27.227]]}}, {"contact_face": "(10-10)", "contact_strains_percent": [4.7, -1.3], "area_angstrom2": 104.6, "formula": "As24Ga54Ge55Nb33Sb30", "electron_barrier_eV": 0.01, "hole_barrier_eV": 0.4, "interface_energy_J_per_m2": 1.01, "k_mesh": [4, 2, 1], "largest_force_eV_per_angstrom": 0.062, "relaxation_settled": true, "thickest_mixed_layer_angstrom": 1.7, "contact_atoms": 88, "contact_atoms_over_3.6_angstrom_from_the_semiconductors": 53, "structure_from_the_learned_potential": {"lattice_angstrom": [[8.351, 0.0, 0.0], [0.0, 12.527, 0.0], [-1.284, -0.086, 40.778]], "species": ["Ge", "Ge", "Ge", "Ge", "Ge", "Ge", "Nb", "Nb", "Nb", "Ge", "Ge", "Ge", "Ge", "Ge", "Ge", "Ge", "Ge", "Ge", "Nb", "Nb", "Nb", "Nb", "Nb", "Nb", "Ga", "Ga", "Ga", "Ga", "Sb", "Ga", "Sb", "Sb", "Sb", "Sb", "Sb", "Ga", "Ga", "Ga", "Ga", "Ga", "Ga", "As", "As", "As", "As", "As", "As", "Ga", "Ga", "Ga", "Ga", "Ga", "Ga", "Sb", "Sb", "Sb", "Sb", "Sb", "Sb", "Ga", "Ga", "Ga", "Ga", "Ga", "Ga", "As", "As", "As", "As", "As", "As", "Ga", "Ga", "Ga", "Ga", "Ga", "Ga", "Sb", "Sb", "Sb", "Sb", "Sb", "Sb", "Ga", "Ga", "Ga", "Ga", "Ga", "Ga", "As", "As", "As", "As", "As", "As", "Ga", "Ga", "Ga", "Ga", "Ga", "Ga", "Sb", "Sb", "Sb", "Sb", "Sb", "Sb", "Ga", "Ga", "Ga", "Ga", "Ga", "Ga", "As", "As", "As", "As", "As", "As", "Ga", "Ga", "Ga", "Ga", "Ga", "Ge", "Ga", "Sb", "Sb", "Sb", "Sb", "Sb", "Sb", "Ga", "Nb", "Nb", "Nb", "Nb", "Nb", "Nb", "Ge", "Ge", "Ge", "Ge", "Ge", "Ge", "Ge", "Ge", "Ge", "Nb", "Nb", "Nb", "Ge", "Ge", "Ge", "Ge", "Ge", "Ge", "Ge", "Ge", "Ge", "Nb", "Nb", "Nb", "Nb", "Nb", "Nb", "Ge", "Ge", "Ge", "Ge", "Ge", "Ge", "Ge", "Ge", "Ge", "Nb", "Nb", "Nb", "Ge", "Ge", "Ge", "Ge", "Ge", "Ge", "Ge", "Ge", "Ge", "Nb", "Nb", "Nb", "Nb", "Nb", "Nb", "Ge", "Ge", "Ge"], "cartesian_positions_angstrom": [[4.383, 10.73, -15.643], [7.66, 10.1, -15.634], [4.813, 1.809, -15.6], [7.255, 6.564, -15.51], [1.66, 2.447, -15.505], [1.999, 5.9, -15.495], [7.427, 2.102, -14.883], [4.609, 6.248, -14.873], [1.838, 10.43, -14.849], [6.241, 12.125, -14.311], [5.801, 8.688, -14.228], [2.98, 0.289, -13.979], [3.496, 3.89, -13.955], [0.703, 8.037, -13.837], [0.163, 4.454, -13.821], [0.44, 0.051, -13.319], [3.338, 8.259, -13.278], [5.922, 4.251, -13.151], [4.905, 1.698, -12.9], [4.444, 10.725, -12.868], [7.629, 10.18, -12.85], [7.058, 6.61, -12.731], [2.074, 5.961, -12.686], [1.716, 2.382, -12.656], [7.334, 2.149, -12.148], [1.885, 10.445, -12.093], [6.296, 12.24, -11.667], [5.823, 8.76, -11.544], [4.454, 6.313, -10.854], [2.37, 4.198, -10.783], [0.211, 6.303, -10.41], [4.053, 2.045, -10.352], [8.351, 10.365, -10.129], [3.837, 10.469, -10.131], [0.427, 2.14, -10.033], [4.225, 4.338, -8.827], [4.144, 8.165, -8.812], [8.365, 4.328, -8.642], [0.016, 12.504, -8.606], [0.111, 8.232, -8.614], [4.028, 0.053, -8.574], [6.216, 0.021, -7.32], [6.249, 4.21, -7.347], [6.263, 8.315, -7.39], [2.032, 12.539, -7.152], [2.145, 4.242, -7.307], [2.158, 8.288, -7.251], [6.255, 10.413, -5.946], [6.257, 2.116, -5.927], [6.255, 6.279, -5.925], [2.098, 10.396, -5.879], [2.089, 2.161, -5.887], [2.098, 6.251, -5.866], [0.0, 10.439, -4.326], [8.351, 2.088, -4.326], [0.0, 6.264, -4.326], [4.176, 10.439, -4.326], [4.176, 2.088, -4.326], [4.176, 6.264, -4.326], [0.0, 0.0, -2.748], [8.351, 4.176, -2.748], [8.351, 8.351, -2.748], [4.176, 12.527, -2.748], [4.176, 4.176, -2.748], [4.176, 8.351, -2.748], [6.264, 0.0, -1.374], [6.264, 4.176, -1.374], [6.264, 8.351, -1.374], [2.088, 12.527, -1.374], [2.088, 4.176, -1.374], [2.088, 8.351, -1.374], [6.264, 10.439, 0.0], [6.264, 2.088, 0.0], [6.264, 6.264, 0.0], [2.088, 10.439, 0.0], [2.088, 2.088, 0.0], [2.088, 6.264, 0.0], [0.0, 10.439, 1.579], [8.351, 2.088, 1.579], [0.0, 6.264, 1.579], [4.176, 10.439, 1.579], [4.176, 2.088, 1.579], [4.176, 6.264, 1.579], [0.0, 0.0, 3.158], [8.351, 4.176, 3.158], [8.351, 8.351, 3.158], [4.176, 12.527, 3.158], [4.176, 4.176, 3.158], [4.176, 8.351, 3.158], [6.264, 0.0, 4.531], [6.264, 4.176, 4.531], [6.264, 8.351, 4.531], [2.088, 12.527, 4.531], [2.088, 4.176, 4.531], [2.088, 8.351, 4.531], [6.26, 10.435, 5.883], [6.26, 2.089, 5.89], [6.263, 6.267, 5.902], [2.074, 10.431, 5.903], [2.088, 2.102, 5.904], [2.101, 6.262, 5.95], [4.184, 10.414, 7.46], [8.323, 10.382, 7.474], [8.335, 2.127, 7.478], [4.186, 2.093, 7.484], [8.321, 6.249, 7.523], [4.222, 6.283, 7.539], [-0.013, 12.519, 8.952], [4.169, 12.501, 9.017], [4.233, 4.168, 9.087], [8.283, 4.182, 9.136], [4.247, 8.392, 9.128], [8.322, 8.317, 9.127], [2.041, 12.42, 10.326], [2.108, 4.192, 10.343], [6.294, 0.026, 10.359], [2.103, 8.369, 10.392], [6.289, 8.473, 10.584], [6.206, 4.04, 10.653], [2.054, 2.034, 11.49], [2.123, 6.285, 11.674], [6.509, 10.631, 11.788], [2.079, 10.391, 11.829], [6.262, 1.909, 11.916], [5.955, 4.998, 12.991], [6.028, 7.876, 13.045], [4.287, 10.437, 13.218], [8.327, 6.243, 13.231], [0.345, 2.228, 13.495], [3.661, 1.783, 13.548], [0.152, 10.408, 13.636], [3.594, 6.124, 13.846], [6.187, 1.966, 14.646], [7.398, 4.391, 15.244], [1.687, 0.34, 15.273], [4.515, 8.538, 15.272], [2.255, 3.674, 15.3], [7.745, 7.994, 15.286], [4.861, 12.16, 15.339], [1.948, 8.31, 15.668], [7.497, 12.305, 15.75], [4.791, 4.072, 16.016], [2.994, 10.646, 16.456], [0.893, 5.9, 16.482], [5.891, 6.457, 16.492], [6.372, 10.058, 16.49], [0.342, 2.298, 16.656], [3.56, 1.687, 16.704], [3.367, 6.164, 17.442], [6.134, 2.039, 17.466], [0.536, 10.348, 17.451], [7.347, 4.491, 18.029], [4.51, 8.629, 18.026], [4.943, 12.045, 18.033], [7.749, 7.887, 18.039], [1.71, 0.25, 18.058], [2.174, 3.735, 18.072], [7.495, 12.435, 18.727], [1.958, 8.262, 18.709], [4.767, 4.094, 18.76], [6.347, 10.006, 19.496], [0.801, 5.84, 19.522], [3.562, 1.663, 19.527], [3.106, 10.688, 19.512], [5.908, 6.52, 19.507], [0.33, 2.339, 19.53], [0.552, 10.34, 20.254], [3.348, 6.177, 20.262], [6.126, 2.003, 20.271], [4.952, 12.131, 20.911], [7.737, 7.941, 20.931], [2.17, 3.779, 20.949], [4.512, 8.563, 20.914], [7.314, 4.402, 20.95], [1.726, 0.221, 20.937], [7.512, 12.443, 21.67], [1.948, 8.262, 21.673], [4.738, 4.096, 21.683], [3.112, 10.712, 22.306], [5.894, 6.53, 22.34], [0.334, 2.359, 22.35], [6.354, 9.984, 22.308], [0.794, 5.816, 22.35], [3.576, 1.64, 22.333], [6.127, 2.009, 23.075], [0.56, 10.343, 23.063], [3.35, 6.17, 23.087], [4.972, 12.108, 23.739], [7.735, 7.926, 23.765], [2.171, 3.77, 23.788], [1.718, 0.243, 23.762], [4.501, 8.588, 23.758], [7.298, 4.416, 23.786], [7.54, 12.472, 24.598], [1.914, 8.217, 24.615], [4.744, 4.1, 24.64]]}, "structure_relaxed_in_r2scan": {"lattice_angstrom": [[8.351, 0.0, 0.0], [0.0, 12.527, 0.0], [-1.271, -0.075, 40.793]], "species": ["Ge", "Ge", "Ge", "Ge", "Ge", "Ge", "Nb", "Nb", "Nb", "Ge", "Ge", "Ge", "Ge", "Ge", "Ge", "Ge", "Ge", "Ge", "Nb", "Nb", "Nb", "Nb", "Nb", "Nb", "Ga", "Ga", "Ga", "Ga", "Sb", "Ga", "Sb", "Sb", "Sb", "Sb", "Sb", "Ga", "Ga", "Ga", "Ga", "Ga", "Ga", "As", "As", "As", "As", "As", "As", "Ga", "Ga", "Ga", "Ga", "Ga", "Ga", "Sb", "Sb", "Sb", "Sb", "Sb", "Sb", "Ga", "Ga", "Ga", "Ga", "Ga", "Ga", "As", "As", "As", "As", "As", "As", "Ga", "Ga", "Ga", "Ga", "Ga", "Ga", "Sb", "Sb", "Sb", "Sb", "Sb", "Sb", "Ga", "Ga", "Ga", "Ga", "Ga", "Ga", "As", "As", "As", "As", "As", "As", "Ga", "Ga", "Ga", "Ga", "Ga", "Ga", "Sb", "Sb", "Sb", "Sb", "Sb", "Sb", "Ga", "Ga", "Ga", "Ga", "Ga", "Ga", "As", "As", "As", "As", "As", "As", "Ga", "Ga", "Ga", "Ga", "Ga", "Ge", "Ga", "Sb", "Sb", "Sb", "Sb", "Sb", "Sb", "Ga", "Nb", "Nb", "Nb", "Nb", "Nb", "Nb", "Ge", "Ge", "Ge", "Ge", "Ge", "Ge", "Ge", "Ge", "Ge", "Nb", "Nb", "Nb", "Ge", "Ge", "Ge", "Ge", "Ge", "Ge", "Ge", "Ge", "Ge", "Nb", "Nb", "Nb", "Nb", "Nb", "Nb", "Ge", "Ge", "Ge", "Ge", "Ge", "Ge", "Ge", "Ge", "Ge", "Nb", "Nb", "Nb", "Ge", "Ge", "Ge", "Ge", "Ge", "Ge", "Ge", "Ge", "Ge", "Nb", "Nb", "Nb", "Nb", "Nb", "Nb", "Ge", "Ge", "Ge"], "cartesian_positions_angstrom": [[4.394, 10.754, -15.659], [7.627, 10.08, -15.645], [4.808, 1.806, -15.622], [7.239, 6.55, -15.53], [1.663, 2.429, -15.504], [1.994, 5.922, -15.504], [7.418, 2.096, -14.871], [4.608, 6.246, -14.883], [1.827, 10.428, -14.847], [6.268, 12.147, -14.319], [5.755, 8.66, -14.202], [2.974, 0.273, -14.054], [3.493, 3.899, -13.996], [0.67, 8.029, -13.961], [0.167, 4.472, -13.919], [0.448, 0.054, -13.379], [3.289, 8.259, -13.331], [5.951, 4.234, -13.281], [4.886, 1.683, -12.939], [4.443, 10.727, -12.918], [7.602, 10.181, -12.899], [7.059, 6.605, -12.767], [2.034, 5.987, -12.72], [1.753, 2.368, -12.687], [7.308, 2.125, -12.144], [1.876, 10.427, -12.067], [6.246, 12.213, -11.658], [5.856, 8.783, -11.48], [4.476, 6.301, -10.914], [2.356, 4.222, -10.838], [0.199, 6.284, -10.421], [4.051, 2.076, -10.387], [8.254, 10.358, -10.147], [3.889, 10.484, -10.15], [0.396, 2.152, -10.062], [4.247, 4.352, -8.836], [4.163, 8.146, -8.841], [8.354, 4.332, -8.632], [0.021, 12.501, -8.61], [0.1, 8.217, -8.617], [4.038, 0.092, -8.592], [6.221, 0.027, -7.312], [6.248, 4.209, -7.32], [6.259, 8.303, -7.365], [2.037, 12.54, -7.16], [2.142, 4.241, -7.304], [2.163, 8.288, -7.272], [6.254, 10.409, -5.951], [6.258, 2.106, -5.922], [6.255, 6.284, -5.911], [2.101, 10.389, -5.891], [2.088, 2.161, -5.891], [2.098, 6.253, -5.872], [0.0, 10.439, -4.326], [8.351, 2.088, -4.326], [0.0, 6.264, -4.326], [4.176, 10.439, -4.326], [4.176, 2.088, -4.326], [4.176, 6.264, -4.326], [0.0, 0.0, -2.748], [8.351, 4.176, -2.748], [8.351, 8.351, -2.748], [4.176, 12.527, -2.748], [4.176, 4.176, -2.748], [4.176, 8.351, -2.748], [6.264, 0.0, -1.374], [6.264, 4.176, -1.374], [6.264, 8.351, -1.374], [2.088, 12.527, -1.374], [2.088, 4.176, -1.374], [2.088, 8.351, -1.374], [6.264, 10.439, 0.0], [6.264, 2.088, 0.0], [6.264, 6.264, 0.0], [2.088, 10.439, 0.0], [2.088, 2.088, 0.0], [2.088, 6.264, 0.0], [0.0, 10.439, 1.579], [8.351, 2.088, 1.579], [0.0, 6.264, 1.579], [4.176, 10.439, 1.579], [4.176, 2.088, 1.579], [4.176, 6.264, 1.579], [0.0, 0.0, 3.158], [8.351, 4.176, 3.158], [8.351, 8.351, 3.158], [4.176, 12.527, 3.158], [4.176, 4.176, 3.158], [4.176, 8.351, 3.158], [6.264, 0.0, 4.531], [6.264, 4.176, 4.531], [6.264, 8.351, 4.531], [2.088, 12.527, 4.531], [2.088, 4.176, 4.531], [2.088, 8.351, 4.531], [6.264, 10.434, 5.886], [6.261, 2.087, 5.894], [6.266, 6.263, 5.904], [2.078, 10.427, 5.911], [2.093, 2.104, 5.907], [2.104, 6.26, 5.962], [4.188, 10.408, 7.459], [8.325, 10.366, 7.472], [8.338, 2.123, 7.47], [4.189, 2.088, 7.483], [8.318, 6.251, 7.523], [4.234, 6.289, 7.542], [0.01, 12.51, 8.938], [4.171, 12.494, 9.014], [4.218, 4.165, 9.079], [8.27, 4.172, 9.13], [4.255, 8.395, 9.136], [8.304, 8.313, 9.138], [2.051, 12.399, 10.324], [2.093, 4.187, 10.333], [6.305, -0.018, 10.322], [2.103, 8.358, 10.367], [6.282, 8.487, 10.612], [6.198, 4.004, 10.644], [2.074, 2.021, 11.466], [2.128, 6.28, 11.671], [6.561, 10.645, 11.84], [2.053, 10.361, 11.831], [6.303, 1.856, 11.866], [5.987, 4.951, 12.993], [6.015, 7.795, 13.039], [4.282, 10.432, 13.213], [8.328, 6.247, 13.268], [0.336, 2.152, 13.508], [3.65, 1.843, 13.576], [0.2, 10.458, 13.69], [3.595, 6.098, 13.865], [6.172, 1.971, 14.673], [7.449, 4.352, 15.279], [1.714, 0.324, 15.294], [4.588, 8.53, 15.279], [2.199, 3.728, 15.313], [7.705, 8.036, 15.31], [4.828, 12.17, 15.335], [1.952, 8.298, 15.85], [7.508, 12.403, 15.946], [4.773, 4.084, 16.065], [3.013, 10.65, 16.5], [0.88, 5.912, 16.546], [5.911, 6.436, 16.512], [6.366, 10.112, 16.522], [0.351, 2.268, 16.683], [3.562, 1.728, 16.701], [3.39, 6.19, 17.449], [6.136, 2.037, 17.482], [0.526, 10.341, 17.463], [7.325, 4.476, 18.05], [4.534, 8.647, 18.026], [4.948, 12.062, 18.038], [7.736, 7.889, 18.043], [1.731, 0.258, 18.063], [2.17, 3.758, 18.065], [7.512, 12.448, 18.767], [1.96, 8.266, 18.722], [4.747, 4.096, 18.794], [6.365, 10.024, 19.484], [0.802, 5.848, 19.503], [3.569, 1.688, 19.525], [3.107, 10.677, 19.493], [5.895, 6.508, 19.494], [0.341, 2.335, 19.53], [0.56, 10.346, 20.271], [3.343, 6.191, 20.276], [6.134, 2.011, 20.289], [4.944, 12.131, 20.915], [7.733, 7.943, 20.934], [2.162, 3.791, 20.96], [4.526, 8.571, 20.914], [7.327, 4.406, 20.96], [1.741, 0.226, 20.942], [7.522, 12.446, 21.676], [1.956, 8.269, 21.675], [4.741, 4.098, 21.691], [3.11, 10.703, 22.319], [5.894, 6.533, 22.344], [0.342, 2.355, 22.37], [6.36, 10.002, 22.316], [0.787, 5.839, 22.361], [3.581, 1.651, 22.344], [6.135, 2.008, 23.073], [0.559, 10.343, 23.059], [3.344, 6.181, 23.092], [4.982, 12.126, 23.733], [7.737, 7.95, 23.783], [2.176, 3.806, 23.813], [1.719, 0.224, 23.776], [4.5, 8.574, 23.76], [7.302, 4.405, 23.791], [7.54, 12.46, 24.582], [1.92, 8.241, 24.607], [4.754, 4.101, 24.604]]}}], "notes_on_the_results": {"notes": ["at electron barriers under 0.19 eV the Fermi level is inside r²SCAN's own conduction band, whose electrons may hold the barrier up", "in 1 of its 3 cells the two crystals have mixed, so the interface isn't abrupt: the barrier there is that of the mixed layer found, and not of the contact's own crystal and face, and the interface energy includes the heat of that reaction, as far as this thin cell and short search let it go", "the search could add or remove atoms at the chemical potentials given, as if from a reservoir, and the interface energy includes what that gained; had the two crystals been their only source, with pure elements left over or the alloy's proportions shifted, the same cells would give 1.19 J/m², or less if those elements reacted in turn", "along (001) this ordered alloy is a stack of pure planes, and the search tried only three of each face's four endings, so which parent compound's layer meets the contact, and a surplus of up to a plane, may come from that limit or from only a slight preference"]}, "run_times": ["structure search with the learned potential PET-MAD, 3 runs (181 to 231 atoms): 980 to 1,312 s each on 16 vCPUs (AMD EPYC).", "r²SCAN relaxation in our DFT code, 3 runs (181 to 231 atoms): 395 to 1,240 s each on 60 vCPUs (AMD EPYC, Intel Xeon).", "r²SCAN single point in our DFT code (181 atoms): 713 s on 60 vCPUs (Intel Xeon).", "r²SCAN single point in our DFT code, 2 runs (196 to 231 atoms): 186 to 246 s each on 60 vCPUs (AMD EPYC, Intel Xeon)."]}